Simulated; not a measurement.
{"formula": "MnTa2S6", "space_group": "P-1", "property": "refractive index and optical absorption", "method": {"name": "r²SCAN+rVV10 by independent particles, moved to HSE06's gap, without excitons, local fields, phonons or spin–orbit coupling", "program": "dft", "known_error": "We have no test on magnets, and in our tests on 54 other crystals with direct gaps over 1.2 eV, it missed the refractive index measured below the gap by 3% on average."}, "notes": ["HSE06 can hold up moments and open a false gap in a compound that is really a metal, as many with one d electron or a mixed valence are.", "The onsets share the error of HSE06's gap. In our tests on 44 magnetic insulators of 3d metals, HSE06 missed the measured gap, mostly an edge of absorption, by 0.7 eV on average, and was usually too wide.", "The remaining notes are on the crystal's structure and ground state.", "r²SCAN+rVV10 can choose the wrong magnetic order, or give one to a crystal that really has none."], "caution": "Some of these results are doubtful; see the notes after them.", "values": {"refractive_index_at_long_wavelengths": 3.33, "electronic_permittivity": 11.1, "refractive_index_at_589_nm": 3.76, "refractive_index_at_589_nm_by_polarisation": {"at 28° from b": 2.94, "at 44° from c": 3.55, "at 8° from a": 4.63}, "birefringence_at_long_wavelengths": 0.995, "birefringence_at_589_nm": 1.693, "abbe_number": null, "onset_of_direct_absorption_at_1_per_μm_eV": 0.82, "onset_above_band_gap_eV": 0.05, "onset_of_direct_absorption_at_10_per_μm_eV": 1.58, "direct_absorption_at_589_nm_per_μm": 24, "efficiency_of_an_ideal_solar_cell_0.5_μm_thick_by_direct_absorption_percent": 23.8}, "structure": {"cell": {"a": 3.447, "b": 7.203, "c": 8.105, "alpha": 75.71, "beta": 77.91, "gamma": 89.57}, "sites": [["Mn", "1a", 0, 0, 0], ["Ta", "2i", 0.3813, 0.675, 0.3079], ["S", "2i", 0.1674, 0.5778, 0.655], ["S", "2i", 0.1711, 0.0982, 0.657], ["S", "2i", 0.4981, 0.7482, 0.0084]], "relaxed_in": "r²SCAN+rVV10", "starting_structure": "a calculated one from the Alexandria database"}, "ground_state": {"method": "r²SCAN+rVV10", "program": "dft", "energy_above_hull_meV_per_atom": 31, "magnetic_order": "antiferromagnetic"}, "notes_on_the_results": {"notes": ["Every transition is moved up by 0.58 eV, which makes the least direct gap 0.82 eV, as in HSE06. The band gap in HSE06 is 0.77 eV, and without phonons nothing is absorbed between the two.", "The transition across r²SCAN+rVV10's least direct gap is weak: its Kane energy 2|p|²/m is 0.03 eV, as a mean over polarisations. The first transition at that point whose mean Kane energy is 1 eV or more lies 1.28 eV higher.", "Some polarisation reaches 1 per μm at 0.82 eV, and at 0.90 eV all of them do, a spread of 0.08 eV. The first polarisation lies nearly perpendicular to the bc plane and the last at 31° from c, 86° apart.", "Up to 8 eV, the mean ε₂, smoothed by 0.1 eV, has peaks of 8.8 at 2.2 eV and 8.1 at 6.4 eV.", "Light of 589 nm lies above the direct gap, so the index there is the real part of a complex one, which we haven't tested and which can change fast with the wavelength. The mean index doesn't rise from 656 nm to 486, where it is 3.61 and 3.14, so it has no Abbe number.", "Sunlight (AM1.5G) offers 56.1 mA/cm² above the band gap of 0.77 eV, of which a film 500 nm thick on a mirror, with no reflection at its front, absorbs 52.6. With only the radiative loss of a perfect absorber with that gap, a film's efficiency would be 23.8%. That is as uncertain as the absorption near the edge.", "The shift exceeds the gap that it corrects, so the strength of the absorption near the edge is uncertain. Where that absorption is strong, the index is uncertain too, even at long wavelengths. In a magnet one shift for all transitions is crude, and those within an ion's own shell, which colour many such crystals, are missing. Local fields would lower the index and the absorption most for light polarised perpendicular to its layers. In our tests on four layered semiconductors, that index less the one within the layers was 0.2 to 0.6 too high, so a large birefringence may be half the real one, and a small one many times too small or of the wrong sign.", "The remaining notes are on the crystal's structure and ground state.", "The crystal's relaxation began in space group C2/m with 9 atoms in the primitive cell, and didn't keep that symmetry.", "Calculated moments can open a gap as narrow as this crystal's in one that is really a metal, as r²SCAN's do in TaSe₂, though a real gap may also be wider."]}, "run_times": {"this_property": ["HSE06 single point with band energies, 2 runs (18 atoms, 18 k-points, spin-polarised): 36 s (bands at 8 k-points) and 45 s (bands at 7 k-points) on 16 vCPUs (AMD EPYC).", "PBEsol+U single point (18 atoms, 8 k-points, spin-polarised): 9 s on 4 vCPUs (AMD EPYC).", "HSE06 single point (18 atoms, 18 k-points, spin-polarised): 21 s on 16 vCPUs (AMD EPYC).", "r²SCAN+rVV10 single point with independent-particle optics (18 atoms, 120 k-points, 180 bands, k·p interpolation between the k-points, spin-polarised): 1.8 min on 16 vCPUs (AMD EPYC).", "r²SCAN+rVV10 single point with independent-particle optics (18 atoms, 120 k-points, 1 k-point for the optics, 53 empty bands, spin-polarised): 52 s on 16 vCPUs (AMD EPYC).", "Together these used 70 vCPU-minutes."]}}